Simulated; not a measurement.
{"formula": "CrFe8", "space_group": "I4/mmm", "property": "orbital make-up of the electronic states", "method": {"name": "r²SCAN, with Löwdin's projections of the states", "program": "our DFT code", "known_error": "In our tests on 61 crystals, our DFT code and VASP agreed within 0.05 eV on a centre and 1 point on a share nine times in ten, but another choice of orbitals often changes a share by 10 to 60% of itself, and typically moves a centre by 0.1 eV, or by 0.3 for an early metal's d and 0.7 for a metal's p."}, "notes": ["Our DFT code projects the states on free atoms' orbitals, made orthogonal by Löwdin's method, and our own script averages over energy, so counts and shares are approximate.", "A shell's centre is the mean energy of the middle 80% of its filled states, over all its element's atoms, and its marks are the means around their 10% and 90% points. Its count includes its share of the bonds, so a formally empty shell has one too.", "Energies are from the Fermi level, and states are counted down to −12 eV, or −17 for Cr 3d. A shell may have gaps between its marks, so its centre is a mean and needn't be a level. Weight in a distant band can pull a mark far out, and the centre too.", "Densities of states are of both spins, and are converged to about 5%, except beside narrow peaks and in dips. Those at the Fermi level are averaged over about 0.1 eV, so beside a steep edge they take in its tail.", "The rest of the states lies in shells that aren't named, such as most elements' outer s, or in no orbital, as between the atoms. Most metals' empty p shells aren't projected on, so their neighbours' counts and shares take in part of that weight.", "The remaining notes are on the crystal's structure and ground state.", "r²SCAN puts the magnetic metals Cr, Fe and Co too low in energy beside many of their compounds, so one that has been made can seem unstable, most of all where that element is among its competing phases.", "r²SCAN can give a metal moments that are too large, or that the real one lacks, and can choose the wrong order."], "structure": {"cell": {"a": 8.553, "c": 2.891}, "sites": [["Cr", "2a", 0, 0, 0], ["Fe", "8h", 0.3317, 0.3317, 0], ["Fe", "8i", 0.3338, 0, 0]], "relaxed_in": "r²SCAN", "starting_structure": "a calculated one from the Alexandria database"}, "values": {"filled_shells": {"Cr 3d": {"electrons_per_atom": 5.0, "centre_eV": -3.13, "lower_mark_eV": -4.6, "upper_mark_eV": -1.3}, "Fe 3d": {"electrons_per_atom": 6.8, "centre_eV": -2.56, "lower_mark_eV": -4.6, "upper_mark_eV": -0.9}}, "states_at_the_fermi_level_per_eV_per_atom": 0.38, "mean_states_per_eV_per_atom_in_ranges_from_the_fermi_level": {"−1.5 to 0 eV": 1.1, "−0.3 to 0 eV": 0.47, "0 to 0.3 eV": 0.48, "0 to 1.5 eV": 0.79}, "shares_at_the_fermi_level_percent": {"Fe 3d": 72, "Cr 3d": 10, "the rest": 18}, "states_at_the_fermi_level_per_eV_per_atom_of_its_element": {"Cr 3d": 0.35, "Fe 3d": 0.31}}, "ground_state": {"method": "r²SCAN", "program": "our DFT code", "energy_above_hull_meV_per_atom": 20, "magnetic_order": "ferrimagnetic"}, "notes_on_the_results": {"notes": ["Within 1.5 eV of the Fermi level the density of states, per eV and atom and averaged over about 0.1 eV, is highest (1.84) at the lower end of that range. Within 1.5 eV of the Fermi level it is lowest (0.38) at the Fermi level."]}, "run_times": {"this_property": ["Our DFT code, r²SCAN single point with density of states (9 atoms, 13×13×13 k-mesh, 24×24×24 k-mesh for the density of states, spin-polarised): 1.8 min on 16 vCPUs (AMD EPYC)."]}}